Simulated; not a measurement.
{"series": "A film of wurtzite AlN (0001), at the polar bulk's lattice, between Pt(111) electrodes", "what_changes": "the film's thickness", "about": "These values are gathered from the members' own records, and the series may have further members that aren't given here. A pair of members is compared in the methods that have both. The methods disagree on it if two put it in opposite orders, each by more than any stated margin, and it's otherwise too close to tell if one is within that margin. Signs are counted likewise. A percentage is null where the mean size is within the margin. Agreement between methods doesn't show that they're right.", "quantities": [{"quantity": "the electron barrier at the top electrode, with the polarisation pointing towards it, with HSE06's band edges, in eV", "methods_and_checks": ["Each is a shorted, periodic stack at 0 K, relaxed in r²SCAN+rVV10 in VASP from one domain, with interfaces that the learned potential PET-MAD proposed. The other methods are single points on that structure. The electrodes are strained onto the film, by amounts and in cells that can differ between members. An alloy is one ordered arrangement. A stack with an electrode of pure Fe, Co or Ni has collinear spin, and any other has no spin, even if it's magnetic. A barrier is the distance from the Fermi level to the film's band edge, extrapolated to its outermost cations along the straight line of the electrostatic potential at its middle's atoms, whose slope is the field. In a polar (001) fluorite that line is fitted with a tail from each face, which falls to 31% a plane, so its field is the one that the middle would have without the faces' distortions. The values with HSE06's edges are r²SCAN+rVV10's, moved by HSE06's shift of the edge in the film's bulk, so for one bulk their changes are r²SCAN+rVV10's own. These ideal interfaces miss our marks against measured ones, which are rough, oxidised and full of defects. Our 52 barriers with HSE06's edges are a mean of 0.6 eV (28%) off, counting three that we couldn't calculate as wholly wrong, and their changes between electrodes 0.47 eV (94%), with 71% of signs right. In GaN the Fermi level always came out too near the valence band, by up to 1.2 eV. In our own tests, HSE06 in the whole stack differed from its edges alone by a mean of 0.15 eV, and by up to 0.7 (25%). An electrode twice as thick moved two stacks' barriers by up to 0.07 eV (3%), and Quantum ESPRESSO matched VASP's PBEsol barriers to a mean of 0.01 eV (under 1%). Faces of nearly the same energy can have very different barriers, and the search can miss a lower one. Between HfO₂, Hf₀.₅Zr₀.₅O₂ and ZrO₂ on one electrode, beyond the usual shift between those films, 30% of the barriers differed by over 0.25 eV (14% of their mean), and the worst by 2.5 eV, which can reverse the change on switching. So such a difference may come from the face that was found, and not from the film or electrode."], "members": [{"member": "6 cation planes", "note": "It has doubts on a distorted electrode.", "HSE06's edges on r²SCAN+rVV10's line-up": 3.61}, {"member": "8 cation planes", "note": "It has doubts on a distorted electrode.", "HSE06's edges on r²SCAN+rVV10's line-up": 3.56}, {"member": "10 cation planes", "note": "It has doubts on a distorted electrode.", "HSE06's edges on r²SCAN+rVV10's line-up": 3.61}, {"member": "12 cation planes", "note": "It has doubts on a distorted electrode.", "HSE06's edges on r²SCAN+rVV10's line-up": 3.51}, {"member": "16 cation planes", "note": "It has doubts on a distorted electrode.", "HSE06's edges on r²SCAN+rVV10's line-up": 3.58}]}, {"quantity": "the electron barrier at the top electrode, with the polarisation pointing towards it, in eV", "methods_and_checks": ["Each is a shorted, periodic stack at 0 K, relaxed in r²SCAN+rVV10 in VASP from one domain, with interfaces that the learned potential PET-MAD proposed. The other methods are single points on that structure. The electrodes are strained onto the film, by amounts and in cells that can differ between members. An alloy is one ordered arrangement. A stack with an electrode of pure Fe, Co or Ni has collinear spin, and any other has no spin, even if it's magnetic. A barrier is the distance from the Fermi level to the film's band edge, extrapolated to its outermost cations along the straight line of the electrostatic potential at its middle's atoms, whose slope is the field. In a polar (001) fluorite that line is fitted with a tail from each face, which falls to 31% a plane, so its field is the one that the middle would have without the faces' distortions. These ideal interfaces miss our marks against measured ones, which are rough, oxidised and full of defects. Our 52 barriers with HSE06's edges are a mean of 0.6 eV (28%) off, counting three that we couldn't calculate as wholly wrong, and their changes between electrodes 0.47 eV (94%), with 71% of signs right. In GaN the Fermi level always came out too near the valence band, by up to 1.2 eV. In our own tests, HSE06 in the whole stack differed from its edges alone by a mean of 0.15 eV, and by up to 0.7 (25%). An electrode twice as thick moved two stacks' barriers by up to 0.07 eV (3%), and Quantum ESPRESSO matched VASP's PBEsol barriers to a mean of 0.01 eV (under 1%). Faces of nearly the same energy can have very different barriers, and the search can miss a lower one. Between HfO₂, Hf₀.₅Zr₀.₅O₂ and ZrO₂ on one electrode, beyond the usual shift between those films, 30% of the barriers differed by over 0.25 eV (14% of their mean), and the worst by 2.5 eV, which can reverse the change on switching. So such a difference may come from the face that was found, and not from the film or electrode."], "members": [{"member": "6 cation planes", "note": "It has doubts on a distorted electrode.", "r²SCAN+rVV10": 3.52, "PBEsol": 2.99, "LDA": 3.08, "RPBE": 3.06, "TASK": 4.43}, {"member": "8 cation planes", "note": "It has doubts on a distorted electrode.", "r²SCAN+rVV10": 3.47, "PBEsol": 2.95, "LDA": 3.03, "RPBE": 3.02, "TASK": 4.4}, {"member": "10 cation planes", "note": "It has doubts on a distorted electrode.", "r²SCAN+rVV10": 3.51, "PBEsol": 2.99, "LDA": 3.07, "RPBE": 3.06, "TASK": 4.43}, {"member": "12 cation planes", "note": "It has doubts on a distorted electrode.", "r²SCAN+rVV10": 3.42, "PBEsol": 2.91, "LDA": 2.99, "RPBE": 2.98, "TASK": 4.33}, {"member": "16 cation planes", "note": "It has doubts on a distorted electrode.", "r²SCAN+rVV10": 3.48, "PBEsol": 2.96, "LDA": 3.04, "RPBE": 3.03, "TASK": 4.4}], "agreement": {"margin": 0.05, "all methods": {"on_each_member's_sign": {"agree": 5, "disagree": 0}, "on_each_pair's_order": {"agree": 2, "disagree": 0, "too_close_to_tell": 8}}, "PBEsol against r²SCAN+rVV10": {"on_each_member's_sign": {"agree": 5, "disagree": 0}, "on_each_pair's_order": {"agree": 2, "disagree": 0, "too_close_to_tell": 8}, "mean_difference": -0.52, "mean_absolute_difference_as_percent_of_the_mean_size": 14.9, "mean_absolute_difference_in_changes_between_members_as_percent_of_their_mean_size": null}, "LDA against r²SCAN+rVV10": {"on_each_member's_sign": {"agree": 5, "disagree": 0}, "on_each_pair's_order": {"agree": 2, "disagree": 0, "too_close_to_tell": 8}, "mean_difference": -0.438, "mean_absolute_difference_as_percent_of_the_mean_size": 12.6, "mean_absolute_difference_in_changes_between_members_as_percent_of_their_mean_size": null}, "RPBE against r²SCAN+rVV10": {"on_each_member's_sign": {"agree": 5, "disagree": 0}, "on_each_pair's_order": {"agree": 2, "disagree": 0, "too_close_to_tell": 8}, "mean_difference": -0.45, "mean_absolute_difference_as_percent_of_the_mean_size": 12.9, "mean_absolute_difference_in_changes_between_members_as_percent_of_their_mean_size": null}, "TASK against r²SCAN+rVV10": {"on_each_member's_sign": {"agree": 5, "disagree": 0}, "on_each_pair's_order": {"agree": 3, "disagree": 0, "too_close_to_tell": 7}, "mean_difference": 0.918, "mean_absolute_difference_as_percent_of_the_mean_size": 26.4, "mean_absolute_difference_in_changes_between_members_as_percent_of_their_mean_size": null}}}, {"quantity": "the electron barrier at the top electrode, with the polarisation pointing away from it, with HSE06's band edges, in eV", "methods_and_checks": ["Each is a shorted, periodic stack at 0 K, relaxed in r²SCAN+rVV10 in VASP from one domain, with interfaces that the learned potential PET-MAD proposed. The other methods are single points on that structure. The electrodes are strained onto the film, by amounts and in cells that can differ between members. An alloy is one ordered arrangement. A stack with an electrode of pure Fe, Co or Ni has collinear spin, and any other has no spin, even if it's magnetic. A barrier is the distance from the Fermi level to the film's band edge, extrapolated to its outermost cations along the straight line of the electrostatic potential at its middle's atoms, whose slope is the field. In a polar (001) fluorite that line is fitted with a tail from each face, which falls to 31% a plane, so its field is the one that the middle would have without the faces' distortions. The values with HSE06's edges are r²SCAN+rVV10's, moved by HSE06's shift of the edge in the film's bulk, so for one bulk their changes are r²SCAN+rVV10's own. These ideal interfaces miss our marks against measured ones, which are rough, oxidised and full of defects. Our 52 barriers with HSE06's edges are a mean of 0.6 eV (28%) off, counting three that we couldn't calculate as wholly wrong, and their changes between electrodes 0.47 eV (94%), with 71% of signs right. In GaN the Fermi level always came out too near the valence band, by up to 1.2 eV. In our own tests, HSE06 in the whole stack differed from its edges alone by a mean of 0.15 eV, and by up to 0.7 (25%). An electrode twice as thick moved two stacks' barriers by up to 0.07 eV (3%), and Quantum ESPRESSO matched VASP's PBEsol barriers to a mean of 0.01 eV (under 1%). Faces of nearly the same energy can have very different barriers, and the search can miss a lower one. Between HfO₂, Hf₀.₅Zr₀.₅O₂ and ZrO₂ on one electrode, beyond the usual shift between those films, 30% of the barriers differed by over 0.25 eV (14% of their mean), and the worst by 2.5 eV, which can reverse the change on switching. So such a difference may come from the face that was found, and not from the film or electrode."], "members": [{"member": "6 cation planes", "note": "It has doubts on a distorted electrode.", "HSE06's edges on r²SCAN+rVV10's line-up": 3.59}, {"member": "8 cation planes", "note": "It has doubts on a distorted electrode.", "HSE06's edges on r²SCAN+rVV10's line-up": 3.57}, {"member": "10 cation planes", "note": "It has doubts on a distorted electrode.", "HSE06's edges on r²SCAN+rVV10's line-up": 3.57}, {"member": "12 cation planes", "note": "It has doubts on a distorted electrode.", "HSE06's edges on r²SCAN+rVV10's line-up": 3.57}, {"member": "16 cation planes", "note": "It has doubts on a distorted electrode.", "HSE06's edges on r²SCAN+rVV10's line-up": 3.58}]}, {"quantity": "the electron barrier at the top electrode, with the polarisation pointing away from it, in eV", "methods_and_checks": ["Each is a shorted, periodic stack at 0 K, relaxed in r²SCAN+rVV10 in VASP from one domain, with interfaces that the learned potential PET-MAD proposed. The other methods are single points on that structure. The electrodes are strained onto the film, by amounts and in cells that can differ between members. An alloy is one ordered arrangement. A stack with an electrode of pure Fe, Co or Ni has collinear spin, and any other has no spin, even if it's magnetic. A barrier is the distance from the Fermi level to the film's band edge, extrapolated to its outermost cations along the straight line of the electrostatic potential at its middle's atoms, whose slope is the field. In a polar (001) fluorite that line is fitted with a tail from each face, which falls to 31% a plane, so its field is the one that the middle would have without the faces' distortions. These ideal interfaces miss our marks against measured ones, which are rough, oxidised and full of defects. Our 52 barriers with HSE06's edges are a mean of 0.6 eV (28%) off, counting three that we couldn't calculate as wholly wrong, and their changes between electrodes 0.47 eV (94%), with 71% of signs right. In GaN the Fermi level always came out too near the valence band, by up to 1.2 eV. In our own tests, HSE06 in the whole stack differed from its edges alone by a mean of 0.15 eV, and by up to 0.7 (25%). An electrode twice as thick moved two stacks' barriers by up to 0.07 eV (3%), and Quantum ESPRESSO matched VASP's PBEsol barriers to a mean of 0.01 eV (under 1%). Faces of nearly the same energy can have very different barriers, and the search can miss a lower one. Between HfO₂, Hf₀.₅Zr₀.₅O₂ and ZrO₂ on one electrode, beyond the usual shift between those films, 30% of the barriers differed by over 0.25 eV (14% of their mean), and the worst by 2.5 eV, which can reverse the change on switching. So such a difference may come from the face that was found, and not from the film or electrode."], "members": [{"member": "6 cation planes", "note": "It has doubts on a distorted electrode.", "r²SCAN+rVV10": 3.49, "PBEsol": 2.98, "LDA": 3.1, "RPBE": 3.05, "TASK": 4.4}, {"member": "8 cation planes", "note": "It has doubts on a distorted electrode.", "r²SCAN+rVV10": 3.48, "PBEsol": 2.98, "LDA": 3.09, "RPBE": 3.03, "TASK": 4.39}, {"member": "10 cation planes", "note": "It has doubts on a distorted electrode.", "r²SCAN+rVV10": 3.48, "PBEsol": 2.96, "LDA": 3.08, "RPBE": 3.03, "TASK": 4.37}, {"member": "12 cation planes", "note": "It has doubts on a distorted electrode.", "r²SCAN+rVV10": 3.48, "PBEsol": 2.97, "LDA": 3.09, "RPBE": 3.04, "TASK": 4.38}, {"member": "16 cation planes", "note": "It has doubts on a distorted electrode.", "r²SCAN+rVV10": 3.49, "PBEsol": 2.98, "LDA": 3.09, "RPBE": 3.04, "TASK": 4.39}], "agreement": {"margin": 0.05, "all methods": {"on_each_member's_sign": {"agree": 5, "disagree": 0}, "on_each_pair's_order": {"agree": 0, "disagree": 0, "too_close_to_tell": 10}}, "PBEsol against r²SCAN+rVV10": {"on_each_member's_sign": {"agree": 5, "disagree": 0}, "on_each_pair's_order": {"agree": 0, "disagree": 0, "too_close_to_tell": 10}, "mean_difference": -0.51, "mean_absolute_difference_as_percent_of_the_mean_size": 14.6, "mean_absolute_difference_in_changes_between_members_as_percent_of_their_mean_size": null}, "LDA against r²SCAN+rVV10": {"on_each_member's_sign": {"agree": 5, "disagree": 0}, "on_each_pair's_order": {"agree": 0, "disagree": 0, "too_close_to_tell": 10}, "mean_difference": -0.394, "mean_absolute_difference_as_percent_of_the_mean_size": 11.3, "mean_absolute_difference_in_changes_between_members_as_percent_of_their_mean_size": null}, "RPBE against r²SCAN+rVV10": {"on_each_member's_sign": {"agree": 5, "disagree": 0}, "on_each_pair's_order": {"agree": 0, "disagree": 0, "too_close_to_tell": 10}, "mean_difference": -0.446, "mean_absolute_difference_as_percent_of_the_mean_size": 12.8, "mean_absolute_difference_in_changes_between_members_as_percent_of_their_mean_size": null}, "TASK against r²SCAN+rVV10": {"on_each_member's_sign": {"agree": 5, "disagree": 0}, "on_each_pair's_order": {"agree": 0, "disagree": 0, "too_close_to_tell": 10}, "mean_difference": 0.902, "mean_absolute_difference_as_percent_of_the_mean_size": 25.9, "mean_absolute_difference_in_changes_between_members_as_percent_of_their_mean_size": null}}}, {"quantity": "the upward polarisation in the film's middle, as a share of the bulk's at the same strain, after relaxing from the upward state", "methods_and_checks": ["Each is a shorted, periodic stack at 0 K, relaxed in r²SCAN+rVV10 in VASP from one domain, with interfaces that the learned potential PET-MAD proposed. The other methods are single points on that structure. The electrodes are strained onto the film, by amounts and in cells that can differ between members. An alloy is one ordered arrangement. A stack with an electrode of pure Fe, Co or Ni has collinear spin, and any other has no spin, even if it's magnetic. The barriers' changes on switching also miss our mark. Eight are a mean of 0.7 eV (130%) from measured ones, which is worse than guessing no change. SrRuO₃'s screening length on BaTiO₃ is 2.1 and 3.4 times two measured ones. An electrode twice as thick moved two stacks' changes by 0.05 eV (14 and 10%). Faces of nearly the same energy can have very different barriers, and the search can miss a lower one. Between HfO₂, Hf₀.₅Zr₀.₅O₂ and ZrO₂ on one electrode, beyond the usual shift between those films, 30% of the barriers differed by over 0.25 eV (14% of their mean), and the worst by 2.5 eV, which can reverse the change on switching. So such a difference may come from the face that was found, and not from the film or electrode."], "members": [{"member": "6 cation planes", "note": "It has doubts on a distorted electrode.", "r²SCAN+rVV10": 1.0}, {"member": "8 cation planes", "note": "It has doubts on a distorted electrode.", "r²SCAN+rVV10": 1.0}, {"member": "10 cation planes", "note": "It has doubts on a distorted electrode.", "r²SCAN+rVV10": 1.0}, {"member": "12 cation planes", "note": "It has doubts on a distorted electrode.", "r²SCAN+rVV10": 1.0}, {"member": "16 cation planes", "note": "It has doubts on a distorted electrode.", "r²SCAN+rVV10": 1.0}]}, {"quantity": "the top electrode's electron barrier with the polarisation pointing away from it, less that with it pointing towards it, in eV", "methods_and_checks": ["Each is a shorted, periodic stack at 0 K, relaxed in r²SCAN+rVV10 in VASP from one domain, with interfaces that the learned potential PET-MAD proposed. The other methods are single points on that structure. The electrodes are strained onto the film, by amounts and in cells that can differ between members. An alloy is one ordered arrangement. A stack with an electrode of pure Fe, Co or Ni has collinear spin, and any other has no spin, even if it's magnetic. A barrier is the distance from the Fermi level to the film's band edge, extrapolated to its outermost cations along the straight line of the electrostatic potential at its middle's atoms, whose slope is the field. In a polar (001) fluorite that line is fitted with a tail from each face, which falls to 31% a plane, so its field is the one that the middle would have without the faces' distortions. A cubic electrode on a perovskite starts from one registry in both polarities, and otherwise each polarity has its own lowest interfaces. A change in their bonding can outweigh the imperfect screening, and reverse the sign. The barriers' changes on switching also miss our mark. Eight are a mean of 0.7 eV (130%) from measured ones, which is worse than guessing no change. SrRuO₃'s screening length on BaTiO₃ is 2.1 and 3.4 times two measured ones. An electrode twice as thick moved two stacks' changes by 0.05 eV (14 and 10%). Faces of nearly the same energy can have very different barriers, and the search can miss a lower one. Between HfO₂, Hf₀.₅Zr₀.₅O₂ and ZrO₂ on one electrode, beyond the usual shift between those films, 30% of the barriers differed by over 0.25 eV (14% of their mean), and the worst by 2.5 eV, which can reverse the change on switching. So such a difference may come from the face that was found, and not from the film or electrode."], "members": [{"member": "6 cation planes", "note": "It has doubts on a distorted electrode.", "r²SCAN+rVV10": -0.02, "PBEsol": -0.01, "LDA": 0.02, "RPBE": -0.01, "TASK": -0.04}, {"member": "8 cation planes", "note": "It has doubts on a distorted electrode.", "r²SCAN+rVV10": 0.01, "PBEsol": 0.03, "LDA": 0.06, "RPBE": 0.02, "TASK": 0.0}, {"member": "10 cation planes", "note": "It has doubts on a distorted electrode.", "r²SCAN+rVV10": -0.04, "PBEsol": -0.02, "LDA": 0.01, "RPBE": -0.03, "TASK": -0.06}, {"member": "12 cation planes", "note": "It has doubts on a distorted electrode.", "r²SCAN+rVV10": 0.06, "PBEsol": 0.06, "LDA": 0.1, "RPBE": 0.06, "TASK": 0.06}, {"member": "16 cation planes", "note": "It has doubts on a distorted electrode.", "r²SCAN+rVV10": 0.0, "PBEsol": 0.02, "LDA": 0.05, "RPBE": 0.01, "TASK": -0.01}], "agreement": {"margin": 0.05, "all methods": {"on_each_member's_sign": {"agree": 1, "disagree": 0, "too_close_to_tell": 4}, "on_each_pair's_order": {"agree": 2, "disagree": 0, "too_close_to_tell": 8}}, "PBEsol against r²SCAN+rVV10": {"on_each_member's_sign": {"agree": 1, "disagree": 0, "too_close_to_tell": 4}, "on_each_pair's_order": {"agree": 2, "disagree": 0, "too_close_to_tell": 8}, "mean_difference": 0.014, "mean_absolute_difference_as_percent_of_the_mean_size": null, "mean_absolute_difference_in_changes_between_members_as_percent_of_their_mean_size": null}, "LDA against r²SCAN+rVV10": {"on_each_member's_sign": {"agree": 1, "disagree": 0, "too_close_to_tell": 4}, "on_each_pair's_order": {"agree": 2, "disagree": 0, "too_close_to_tell": 8}, "mean_difference": 0.046, "mean_absolute_difference_as_percent_of_the_mean_size": null, "mean_absolute_difference_in_changes_between_members_as_percent_of_their_mean_size": null}, "RPBE against r²SCAN+rVV10": {"on_each_member's_sign": {"agree": 1, "disagree": 0, "too_close_to_tell": 4}, "on_each_pair's_order": {"agree": 2, "disagree": 0, "too_close_to_tell": 8}, "mean_difference": 0.008, "mean_absolute_difference_as_percent_of_the_mean_size": null, "mean_absolute_difference_in_changes_between_members_as_percent_of_their_mean_size": null}, "TASK against r²SCAN+rVV10": {"on_each_member's_sign": {"agree": 1, "disagree": 0, "too_close_to_tell": 4}, "on_each_pair's_order": {"agree": 3, "disagree": 0, "too_close_to_tell": 7}, "mean_difference": -0.012, "mean_absolute_difference_as_percent_of_the_mean_size": null, "mean_absolute_difference_in_changes_between_members_as_percent_of_their_mean_size": null}}}, {"quantity": "the top electrode's effective screening length, in Å", "methods_and_checks": ["Each is a shorted, periodic stack at 0 K, relaxed in r²SCAN+rVV10 in VASP from one domain, with interfaces that the learned potential PET-MAD proposed. The other methods are single points on that structure. The electrodes are strained onto the film, by amounts and in cells that can differ between members. An alloy is one ordered arrangement. A stack with an electrode of pure Fe, Co or Ni has collinear spin, and any other has no spin, even if it's magnetic. A barrier is the distance from the Fermi level to the film's band edge, extrapolated to its outermost cations along the straight line of the electrostatic potential at its middle's atoms, whose slope is the field. In a polar (001) fluorite that line is fitted with a tail from each face, which falls to 31% a plane, so its field is the one that the middle would have without the faces' distortions. The effective screening length is ε₀ times the barrier's change on switching, over the displacement field's. A cubic electrode on a perovskite starts from one registry in both polarities, and otherwise each polarity has its own lowest interfaces. A change in their bonding can outweigh the imperfect screening, and reverse the sign. The barriers' changes on switching also miss our mark. Eight are a mean of 0.7 eV (130%) from measured ones, which is worse than guessing no change. SrRuO₃'s screening length on BaTiO₃ is 2.1 and 3.4 times two measured ones. An electrode twice as thick moved two stacks' changes by 0.05 eV (14 and 10%). Faces of nearly the same energy can have very different barriers, and the search can miss a lower one. Between HfO₂, Hf₀.₅Zr₀.₅O₂ and ZrO₂ on one electrode, beyond the usual shift between those films, 30% of the barriers differed by over 0.25 eV (14% of their mean), and the worst by 2.5 eV, which can reverse the change on switching. So such a difference may come from the face that was found, and not from the film or electrode."], "members": [{"member": "6 cation planes", "note": "It has doubts on a distorted electrode.", "r²SCAN+rVV10": -0.001}, {"member": "8 cation planes", "note": "It has doubts on a distorted electrode.", "r²SCAN+rVV10": 0.0}, {"member": "10 cation planes", "note": "It has doubts on a distorted electrode.", "r²SCAN+rVV10": -0.001}, {"member": "12 cation planes", "note": "It has doubts on a distorted electrode.", "r²SCAN+rVV10": 0.002}, {"member": "16 cation planes", "note": "It has doubts on a distorted electrode.", "r²SCAN+rVV10": 0.0}]}, {"quantity": "the field along the polarisation, in MV/cm", "methods_and_checks": ["Each is a shorted, periodic stack at 0 K, relaxed in r²SCAN+rVV10 in VASP from one domain, with interfaces that the learned potential PET-MAD proposed. The other methods are single points on that structure. The electrodes are strained onto the film, by amounts and in cells that can differ between members. An alloy is one ordered arrangement. A stack with an electrode of pure Fe, Co or Ni has collinear spin, and any other has no spin, even if it's magnetic. A barrier is the distance from the Fermi level to the film's band edge, extrapolated to its outermost cations along the straight line of the electrostatic potential at its middle's atoms, whose slope is the field. In a polar (001) fluorite that line is fitted with a tail from each face, which falls to 31% a plane, so its field is the one that the middle would have without the faces' distortions. A cubic electrode on a perovskite starts from one registry in both polarities, and otherwise each polarity has its own lowest interfaces. A change in their bonding can outweigh the imperfect screening, and reverse the sign. The barriers' changes on switching also miss our mark. Eight are a mean of 0.7 eV (130%) from measured ones, which is worse than guessing no change. SrRuO₃'s screening length on BaTiO₃ is 2.1 and 3.4 times two measured ones. An electrode twice as thick moved two stacks' changes by 0.05 eV (14 and 10%). Faces of nearly the same energy can have very different barriers, and the search can miss a lower one. Between HfO₂, Hf₀.₅Zr₀.₅O₂ and ZrO₂ on one electrode, beyond the usual shift between those films, 30% of the barriers differed by over 0.25 eV (14% of their mean), and the worst by 2.5 eV, which can reverse the change on switching. So such a difference may come from the face that was found, and not from the film or electrode."], "members": [{"member": "6 cation planes", "note": "It has doubts on a distorted electrode.", "r²SCAN+rVV10": 0.19, "PBEsol": 0.09, "LDA": -0.16, "RPBE": 0.11, "TASK": 0.29}, {"member": "8 cation planes", "note": "It has doubts on a distorted electrode.", "r²SCAN+rVV10": -0.07, "PBEsol": -0.16, "LDA": -0.32, "RPBE": -0.1, "TASK": 0.02}, {"member": "10 cation planes", "note": "It has doubts on a distorted electrode.", "r²SCAN+rVV10": 0.17, "PBEsol": 0.11, "LDA": -0.02, "RPBE": 0.13, "TASK": 0.25}, {"member": "12 cation planes", "note": "It has doubts on a distorted electrode.", "r²SCAN+rVV10": -0.23, "PBEsol": -0.24, "LDA": -0.35, "RPBE": -0.22, "TASK": -0.2}, {"member": "16 cation planes", "note": "It has doubts on a distorted electrode.", "r²SCAN+rVV10": -0.01, "PBEsol": -0.05, "LDA": -0.13, "RPBE": -0.03, "TASK": 0.03}], "agreement": {"margin": 0.3, "all methods": {"on_each_member's_sign": {"agree": 0, "disagree": 0, "too_close_to_tell": 5}, "on_each_pair's_order": {"agree": 1, "disagree": 0, "too_close_to_tell": 9}}, "PBEsol against r²SCAN+rVV10": {"on_each_member's_sign": {"agree": 0, "disagree": 0, "too_close_to_tell": 5}, "on_each_pair's_order": {"agree": 2, "disagree": 0, "too_close_to_tell": 8}, "mean_difference": -0.06, "mean_absolute_difference_as_percent_of_the_mean_size": null, "mean_absolute_difference_in_changes_between_members_as_percent_of_their_mean_size": null}, "LDA against r²SCAN+rVV10": {"on_each_member's_sign": {"agree": 0, "disagree": 0, "too_close_to_tell": 5}, "on_each_pair's_order": {"agree": 1, "disagree": 0, "too_close_to_tell": 9}, "mean_difference": -0.206, "mean_absolute_difference_as_percent_of_the_mean_size": null, "mean_absolute_difference_in_changes_between_members_as_percent_of_their_mean_size": null}, "RPBE against r²SCAN+rVV10": {"on_each_member's_sign": {"agree": 0, "disagree": 0, "too_close_to_tell": 5}, "on_each_pair's_order": {"agree": 2, "disagree": 0, "too_close_to_tell": 8}, "mean_difference": -0.032, "mean_absolute_difference_as_percent_of_the_mean_size": null, "mean_absolute_difference_in_changes_between_members_as_percent_of_their_mean_size": null}, "TASK against r²SCAN+rVV10": {"on_each_member's_sign": {"agree": 0, "disagree": 0, "too_close_to_tell": 5}, "on_each_pair's_order": {"agree": 2, "disagree": 0, "too_close_to_tell": 8}, "mean_difference": 0.068, "mean_absolute_difference_as_percent_of_the_mean_size": null, "mean_absolute_difference_in_changes_between_members_as_percent_of_their_mean_size": null}}}]}